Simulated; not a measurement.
{"formula": "Fe6Al2B", "space_group": "P-62m", "property": "surface energy and work function", "of": {"face": "(1 1 -2 0)", "terminations": ["Fe, with 2 Fe at 0.38 Å and Al2B at 1.54 Å beneath it as cut", "Fe, with 2 Fe at 1.56 Å beneath it as cut"]}, "method": {"name": "r²SCAN on a slab", "program": "dft", "known_error": "In our r²SCAN tests on four faces of Fe and Ni, work functions were 0.25 to 1.0 eV too low, and Fe's mean surface energy matched measurement; other magnets' are untested."}, "notes": ["The slab was started in the crystal's magnetic order, and no other was tried at the face.", "The surface stress is rough: in our test on one face of a metal, it went from 0.8 to 1.9 N/m with the mesh and the thickness.", "The moments are sizes, for each element's outermost atoms, however deep those lie. Each is within a sphere whose radius is about 0.4 of its atom's shortest bond, so a change in that bond at the face changes the value by that alone.", "The cut isn't flat, but goes round some atoms.", "The cut breaks 37.2 Fe–Al (2.50 to 2.52 Å) and 24.8 Fe–Fe (2.95 Å) bonds per nm², for the two new faces together.", "The slab's two sides differ, so its energy and stress are their means, and any pair of numbers is in the order of the terminations.", "The slab is bare and stoichiometric. A learned potential (PET-OMat) chose its cut and starting positions, from which r²SCAN relaxed it, with its middle held. A reconstruction may have been missed, and no other thickness was tried.", "The remaining notes are on the crystal's structure and ground state.", "r²SCAN puts the magnetic metals Cr, Fe and Co too low in energy beside many of their compounds, so one that has been made can seem unstable, most of all where that element is among its competing phases.", "r²SCAN can give a metal moments that are too large, or that the real one lacks, and can choose the wrong order."], "values": {"mean_surface_energy_J_per_m2": 2.21, "work_function_eV": [4.57, 3.84], "mean_tensile_surface_stress_averaged_over_directions_N_per_m": 2.9, "outer_atoms_move_out_from_slab_middle_A": [{"Fe": -0.04}, {"Fe": -0.18}], "moment_within_spheres_of_topmost_atoms_μB": [{"Fe": 2.75}, {"Fe": 3.03}], "their_moment_within_spheres_in_the_crystal_μB": [{"Fe": 2.44}, {"Fe": 2.62}]}, "structure": {"cell": {"a": 6.435, "c": 2.892}, "sites": [["Fe", "3f", 0.2391, 0, 0], ["Fe", "3g", 0.6386, 0, 0.5], ["Al", "2c", "1/3", "2/3", 0], ["B", "1b", 0, 0, 0.5]], "relaxed_in": "r²SCAN", "starting_structure": "a calculated one from the Alexandria database", "slab": {"atoms": 36, "thickness_A": 12.9, "surface_cell": {"a": 2.89, "b": 11.15, "gamma": 90.0}}}, "ground_state": {"method": "r²SCAN", "program": "dft", "energy_above_hull_meV_per_atom": 64, "magnetic_order": "ferromagnetic"}, "notes_on_the_results": {"notes": ["Another cut of this face gives 2.16 J/m², as the mean of its two sides."]}, "run_times": {"this_property": ["The learned potential PET-OMat, first guess at the structure, which DFT may not use (9 atoms): 9 s on 4 vCPUs (Intel Xeon).", "The learned potential PET-OMat, screening and relaxations of candidate slabs, 3 runs (at most 96 atoms): from 31 s (1 face) to 4.5 min (9 faces) on 16 vCPUs, summing to 6.5 min.", "r²SCAN relaxation in a fixed cell (18 atoms, 78 k-points, spin-polarised, cell with vacuum, 5 steps): 1.7 min on 4 vCPUs (AMD EPYC 9R45).", "r²SCAN single point, 3 runs (spin-polarised): from 2.0 min (9 atoms, 1,995 k-points) to 4.6 min (18 atoms, 171 k-points, cell with vacuum) on 4 vCPUs, summing to 9.4 min.", "r²SCAN relaxation in a fixed cell, 3 runs (36 atoms, spin-polarised, cell with vacuum): from 33 s (36 k-points, 5 steps) to 1.9 min (52 k-points, 6 steps) on 16 vCPUs (AMD EPYC), summing to 4.2 min.", "r²SCAN single point, 4 runs (spin-polarised): from 16 s (9 atoms, 1,863 k-points) to 85 s (36 atoms, 95 k-points, cell with vacuum) on 16 vCPUs (AMD EPYC), summing to 3.9 min.", "Together these used 4.6 vCPU-hours.", "These runs were for 4 cuts of its faces together."]}}